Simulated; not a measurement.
{"formula": "CaZnF4", "space_group": "I4_1/a", "property": "point defect", "of": {"defect": "Ca on Zn's site"}, "method": {"name": "HSE06 supercell at one k-point, with the atoms held where r²SCAN left them after a search in PBEsol, and corrected for its size", "program": "VASP 6.6.1, with our DFT code for the band gap and the permittivities, and pydefect 0.10.1 for the correction", "known_error": "This sort of defect wasn't checked systematically, but donors' levels deeper than 0.1 eV were 0.3 eV from measured ones on average, and anion vacancies' 0.5 eV; it binds localised holes less deeply than our study in r²SCAN, by up to 2 eV in the widest gaps."}, "notes": ["Charges from +2 to −2 were calculated, in a supercell of 60 atoms whose images lie 10.0 Å apart. There, at one mean-value k-point, away from Γ, VASP relaxed twelve defect structures with PBEsol, and then, with r²SCAN, the best at each charge that the defect held. A relaxation stops, often at its first step in the second functional, once it is predicted to gain under 4 meV more in the first or 8 meV in the second, and that gain is counted. One that runs out of steps may have up to 50 meV left. The size correction (after Kumagai and Oba) uses a static permittivity of 10.9 to 13.0 by axis.", "An electron that might trap itself beside it wasn't sought.", "The remaining notes are on the crystal's structure and ground state.", "The gap of a halide in r²SCAN is typically 25 to 35% too narrow, by our tests."], "caution": "Some of these results are doubtful; see the notes after them.", "structure": {"origin_choice": 2, "cell": {"a": 5.256, "c": 10.988}, "sites": [["Ca", "4a", 0, 0.25, 0.125], ["Zn", "4b", 0, 0.25, 0.625], ["F", "16f", 0.1795, 0.0095, 0.2857]], "relaxed_in": "r²SCAN", "starting_structure": "a measured one from the Crystallography Open Database"}, "values": {"stable_charges": null, "transition_levels": null}, "ground_state": {"method": "r²SCAN", "program": "our DFT code", "energy_above_hull_meV_per_atom": 13, "magnetic_order": "none"}, "notes_on_the_results": {"notes": ["VASP then ran HSE06 on two of the defect's structures and on the perfect cell, with the atoms held. Those are the states that were stable in r²SCAN or might become so, and the hybrid hasn't tested any other charge. The valence-band top is the perfect cell's highest level, moved by r²SCAN's step from its k-point to the true top, and the gap of 7.8 eV is HSE06's by our DFT code.", "Its levels in HSE06 aren't settled, since the study in r²SCAN, with self-interaction taken out, traps a hole on it, and the hybrid binds it less than that study does, and by under 0.6 eV if at all, on a structure from that study.", "Counting from the valence-band top, the study from r²SCAN's energies, in the same gap, has (+1/0) at 1.74 eV. That study's energy at a charge of +1 isn't plain r²SCAN's, whose self-interaction tends to spread a carrier. The trapped hole's energy is taken from its orbital, as calculated in the same structure without that carrier.", "These further numbers aren't settled. By HSE06's own states, at +1 and 0, (+1/0) lies 0.54 eV above the valence-band top.", "The remaining notes are on the crystal's structure and ground state.", "Learned potentials relaxed some other structures of this formula and put them higher, and DFT didn't calculate them, so one may still be lower."]}, "run_times": {"this_property": ["Our DFT code, r²SCAN single point (12 atoms, 75 k-points): 7 s on 4 vCPUs (AMD EPYC).", "Our DFT code, HSE06 single point (12 atoms, 32 k-points): 13 s on 16 vCPUs (AMD EPYC).", "Our DFT code, r²SCAN single point with band energies (12 atoms, 128 k-points, bands at 4 k-points): 6 s on 4 vCPUs (AMD EPYC).", "Our DFT code, r²SCAN DFPT Γ-point phonons, permittivity and Born charges with their ground state (12 atoms, 75 k-points, further k-points of its own for the field's response): 14 s on 16 vCPUs (AMD EPYC).", "pydefect, finite-size charge corrections, 15 runs: 2 to 4 s each on 4 vCPUs (Intel Xeon), summing to 35 s.", "Its runs, timed or not, include those on the perfect crystal, and the semilocal search for the defect's structures."]}}